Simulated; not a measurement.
{"formula": "GeS2", "space_group": "Fdd2", "property": "effective masses", "method": {"name": "r²SCAN+rVV10 without spin–orbit coupling or phonons, as the bare bands' conductivity masses, averaged over each edge's carriers at 300 K", "program": "The DFT code and BoltzTraP2 26.3.1", "known_error": "We have no test on bands as narrow as its holes', whose masses depend strongly on the functional, and whose real carriers often hop as small polarons, while in our tests the electrons' masses of 12 semiconductors were 8% off HSE06's."}, "notes": ["A carrier's mass is the harmonic mean over directions.", "The distance to the next band is the least at one k-point, among the states within 0.1 eV of the edge.", "Coordinates of k are in the reciprocal axes of the conventional cell.", "The remaining notes are on the crystal's structure and ground state.", "The gap in r²SCAN+rVV10 is typically 20 to 30% too narrow, by our tests."], "structure": {"cell": {"a": 11.762, "b": 22.524, "c": 6.885}, "sites": [["Ge", "8a", 0, 0, 0], ["Ge", "16b", 0.1243, 0.1124, 0.2664], ["S", "16b", 0.0497, 0.4258, 0.3032], ["S", "16b", 0.0595, 0.3716, 0.8175], ["S", "16b", 0.0908, 0.2712, 0.4115]], "relaxed_in": "r²SCAN+rVV10", "starting_structure": "a calculated one from the Materials Project"}, "values": {"electron_mass_mₑ": 1.9, "electron_masses_by_direction_mₑ": {"along a": 1.6, "along b": 1.8, "along c": 2.5}, "electron_density_of_states_mass_mₑ": 3.7, "effective_density_of_conduction_states_at_300_K_per_cm3": 1.8e+20, "conduction_bottom_at": "near k = (0, 0.5, 0.17)", "distance_to_the_next_conduction_band_eV": 0.06, "hole_mass_mₑ": 7.8, "hole_masses_by_direction_mₑ": {"along a": 6.6, "along c": 7.5, "along b": 10}, "hole_density_of_states_mass_mₑ": 9.4, "effective_density_of_valence_states_at_300_K_per_cm3": 7.2e+20, "valence_top_at": "near k = (1, 1, 0.22)", "distance_to_the_next_valence_band_eV": 0.0}, "ground_state": {"method": "r²SCAN+rVV10", "program": "dft", "energy_above_hull_meV_per_atom": 6, "magnetic_order": "none"}, "notes_on_the_results": {"notes": ["The remaining notes are on the crystal's structure and ground state.", "The crystal's relaxation began in space group Pc with 36 atoms in the primitive cell, and ended within 0.03 Å of the higher symmetry of space group Fdd2.", "The crystal lies 6 meV per atom above another structure of this formula, a measured one (COD 1528803) in space group I-42d."]}, "run_times": {"this_property": ["r²SCAN+rVV10 single point with band energies, 6 runs (18 atoms, 20 k-points): from 10 s (bands at 30 k-points) to 75 s (bands at 320 k-points) on 16 vCPUs (AMD EPYC), summing to 4.5 min.", "r²SCAN+rVV10 single point with band energies (18 atoms, 20 k-points, bands at 2 k-points): 15 s on 4 vCPUs (AMD EPYC).", "BoltzTraP2, band interpolation and Boltzmann transport (18 atoms, 12 bands, 510 irreducible k-points): 15 s on 4 vCPUs (AMD EPYC).", "Together these used 74 vCPU-minutes."]}}